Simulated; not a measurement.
{"formula": "AuSn4SeS2", "space_group": "P2/m", "property": "plasma frequency and Fermi velocity", "method": {"name": "r²SCAN", "program": "The DFT code and BoltzTraP2 26.3.1", "known_error": "In our tests on 28 metals, its plasma frequencies missed the measured ones by 13% in the median and were mostly too high, most of all in the magnets Fe and FeSn, at 1.7 and 2.6 times the measured."}, "notes": ["BoltzTraP2 interpolated the bands from 6076 irreducible k-points. The sums over the Fermi surface are at 300 K, without spin–orbit coupling. The plasma frequency is Drude's, unscreened. All electrons are taken to have one mean free path λ, which isn't calculated. Correlations that make electrons heavier are left out."], "values": {"plasma_frequency_eV": 4.17, "rms_fermi_velocity_1e5_m_per_s": 7.44, "resistivity_times_mean_free_path_1e-16_ohm_m2": 22.8, "lowest_plasma_frequency_eV": 4.01, "highest_plasma_frequency_eV": 4.27, "resistivity_times_mean_free_path_along_best_axis_1e-16_ohm_m2": 20.3, "resistivity_times_mean_free_path_along_worst_axis_1e-16_ohm_m2": 25.9}, "structure": {"cell": {"a": 7.132, "b": 3.973, "c": 7.193, "beta": 107.82}, "sites": [["Au", "1a", 0, 0, 0], ["Sn", "2m", 0.2376, 0, 0.7483], ["Sn", "2n", 0.2377, 0.5, 0.2473], ["Se", "1e", 0.5, 0.5, 0], ["S", "1f", 0, 0.5, 0.5], ["S", "1g", 0.5, 0, 0.5]], "relaxed_in": "r²SCAN", "starting_structure": "a calculated one from the Alexandria database"}, "ground_state": {"method": "r²SCAN", "program": "dft", "energy_above_hull_meV_per_atom": 113, "magnetic_order": "none"}, "notes_on_the_results": {"notes": ["The plasma frequency is 4.27 eV at 17° from a, 4.24 along b and 4.01 at 17° from the normal to the ab plane, with a root mean square of 4.17. On their own k-mesh, these sums have 0.29 states per eV and atom at the Fermi level.", "The resistivity times λ is 20.3 × 10⁻¹⁶ Ω m² at 8° from [10−1], 22.9 along b and 25.9 at 8° from [101], with a harmonic mean of 22.8."]}, "run_times": {"this_property": ["r²SCAN single point with band energies, 11 runs (8 atoms, 240 k-points): from 8 s (bands at 303 k-points) to 39 s (bands at 2,124 k-points) on 16 vCPUs, summing to 3.7 min.", "BoltzTraP2, band interpolation and Boltzmann transport, 4 runs (8 atoms, 4 bands): from 7 s (113 irreducible k-points) to 22 s (2,124 irreducible k-points) on 4 vCPUs (Intel Xeon), summing to 47 s.", "BoltzTraP2, band interpolation and Boltzmann transport (8 atoms, 4 bands, 6,076 irreducible k-points): 92 s on 32 vCPUs (AMD EPYC).", "Together these used 1.9 vCPU-hours."]}}